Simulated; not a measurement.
{"formula": "Pt8AuB5", "space_group": "C2/m", "property": "electric field gradients and quadrupole couplings", "method": {"name": "r²SCAN", "program": "dft", "known_error": "These runs use's own PAW data, which differ from the ground state's."}, "notes": ["The gradients are for atoms at rest. Vzz is the tensor's principal value of largest size. A coupling is the size of eQVzz/h, for the isotope's tabulated quadrupole moment Q (Stone, IAEA, INDC(NDS)-0833, 2021). A site's number counts its element's sites in the structure's order.", "Spin–orbit coupling is left out, which can move the gradients at and beside Pt and Au. In our tests it moved some heavy elements' by next to nothing, and Bi's in Bi₂Se₃ by over half."], "structure": {"cell": {"a": 17.549, "b": 3.397, "c": 6.396, "beta": 107.29}, "sites": [["Pt", "4i", 0.0725, 0, 0.6708], ["Pt", "4i", 0.2616, 0, 0.3386], ["Pt", "4i", 0.3304, 0, 0.9954], ["Pt", "4i", 0.4114, 0, 0.6753], ["Au", "2a", 0, 0, 0], ["B", "2d", 0, 0.5, 0.5], ["B", "4i", 0.1579, 0, 0.448], ["B", "4i", 0.1988, 0, 0.8379]], "relaxed_in": "r²SCAN", "starting_structure": "a calculated one from the Alexandria database"}, "values": {"sites": {"Pt1": {"Vzz_1e21_V_per_m2": -17.4, "asymmetry": 0.13}, "Pt2": {"Vzz_1e21_V_per_m2": -15.7, "asymmetry": 0.08}, "Pt3": {"Vzz_1e21_V_per_m2": -10.8, "asymmetry": 0.63}, "Pt4": {"Vzz_1e21_V_per_m2": -12.3, "asymmetry": 0.13}, "Au": {"Vzz_1e21_V_per_m2": -15.7, "asymmetry": 0.42, "Vzz_axis": "at 33° to its shortest bond (to Pt)", "isotope": "197Au", "quadrupole_coupling_size_MHz": 207, "highest_NQR_line_MHz": 107}, "B1": {"Vzz_1e21_V_per_m2": 0.7, "asymmetry": 0.04, "isotope": "11B", "quadrupole_coupling_size_MHz": 0.684, "highest_NQR_line_MHz": 0.342}, "B2": {"Vzz_1e21_V_per_m2": 1.26, "asymmetry": 0.04, "isotope": "11B", "quadrupole_coupling_size_MHz": 1.24, "highest_NQR_line_MHz": 0.619}, "B3": {"Vzz_1e21_V_per_m2": 1.02, "asymmetry": 0.09, "isotope": "11B", "quadrupole_coupling_size_MHz": 0.996, "highest_NQR_line_MHz": 0.499}}}, "ground_state": {"method": "r²SCAN", "program": "dft", "energy_above_hull_meV_per_atom": 88, "magnetic_order": "none"}, "notes_on_the_results": {"notes": ["By Löwdin's projections in the DFT code, Au's d orbitals hold 9.70 electrons, and dxy + dx²−y² − (dxz + dyz)/2 − dz² is +0.05, with z along the axis of Vzz. These counts move charge from anions to cations, so they compare only between sites with like neighbours, and to about 0.03 electron. A positive imbalance makes Vzz more positive, but uneven p orbitals, which aren't counted, often outweigh it.", "The gradient at Pt1, Pt2, Pt3 and Pt4 is what is left of large parts that cancel.", "The gradient at Au is less sure than the known error says. Those of linear gold(I) were 11 to 38% too small, and those of square-planar gold(III) up to 1.9 mm/s off, most of all where the measured one is near zero.", "At Pt1, Pt2, Pt3, Pt4, B1, B2 and B3, a coarser mesh of k-points may change the gradient by up to a quarter, or by 0.04 × 10²¹ V/m² where it is small.", "We haven't compared a gradient at Pt1, Pt2, Pt3 and Pt4 with measurement, so the known error doesn't cover it."]}, "run_times": {"this_property": ["r²SCAN single point with electric field gradients (14 atoms, 1,152 k-points): 62 s on 16 vCPUs (Intel Xeon).", "r²SCAN single point with electric field gradients on a coarser k-mesh as a check (14 atoms, 512 k-points): 86 s on 4 vCPUs (Intel Xeon).", "r²SCAN single point (14 atoms, 512 k-points): 22 s on 16 vCPUs (Intel Xeon).", "Together these used 28 vCPU-minutes."]}}